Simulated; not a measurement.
{"formula": "MoPt4Cu", "space_group": "C2/m", "property": "plasma frequency and Fermi velocity", "method": {"name": "r²SCAN", "program": "The DFT code and BoltzTraP2 26.3.1", "known_error": "In our tests on 28 metals, its plasma frequencies missed the measured ones by 13% in the median and were mostly too high, most of all in the magnets Fe and FeSn, at 1.7 and 2.6 times the measured."}, "notes": ["BoltzTraP2 interpolated the bands from 4730 irreducible k-points. The sums over the Fermi surface are at 300 K, without spin–orbit coupling. The plasma frequency is Drude's, unscreened. All electrons are taken to have one mean free path λ, which isn't calculated. Correlations that make electrons heavier are left out."], "values": {"plasma_frequency_eV": 5.16, "rms_fermi_velocity_1e5_m_per_s": 4.83, "resistivity_times_mean_free_path_1e-16_ohm_m2": 9.66, "lowest_plasma_frequency_eV": 3.74, "highest_plasma_frequency_eV": 6.97, "resistivity_times_mean_free_path_along_best_axis_1e-16_ohm_m2": 5.76, "resistivity_times_mean_free_path_along_worst_axis_1e-16_ohm_m2": 16.2}, "structure": {"cell": {"a": 9.211, "b": 2.745, "c": 7.682, "beta": 114.61}, "sites": [["Mo", "2a", 0, 0, 0], ["Pt", "4i", 0.3341, 0, 0.169], ["Pt", "4i", 0.3391, 0, 0.6652], ["Cu", "2c", 0, 0, 0.5]], "relaxed_in": "r²SCAN", "starting_structure": "a calculated one from the Alexandria database"}, "ground_state": {"method": "r²SCAN", "program": "dft", "energy_above_hull_meV_per_atom": 65, "magnetic_order": "none"}, "notes_on_the_results": {"notes": ["The plasma frequency is 6.97 eV along b, 4.17 at 10° from c and 3.74 at 10° from the normal to the bc plane, with a root mean square of 5.16. On their own k-mesh, these sums have 0.64 states per eV and atom at the Fermi level.", "The resistivity times λ is 5.76 × 10⁻¹⁶ Ω m² along b, 13.3 at 18° from c and 16.2 at 18° from the normal to the bc plane, with a harmonic mean of 9.66."]}, "run_times": {"this_property": ["r²SCAN single point with band energies, 11 runs (6 atoms, 576 k-points): from 8 s (bands at 874 k-points) to 17 s (bands at 1,183 k-points) on 16 vCPUs (AMD EPYC), summing to 2.1 min.", "BoltzTraP2, band interpolation and Boltzmann transport, 3 runs (6 atoms, 8 bands): from 11 s (257 irreducible k-points) to 19 s (1,748 irreducible k-points) on 4 vCPUs, summing to 42 s.", "BoltzTraP2, band interpolation and Boltzmann transport (6 atoms, 8 bands, 4,730 irreducible k-points): 50 s on 32 vCPUs (AMD EPYC).", "Together these used 63 vCPU-minutes."]}}